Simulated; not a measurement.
{"formula": "Ta3SeI4Br3", "space_group": "P3m1", "property": "one free layer's structure and bands, and the energy to peel it off the crystal", "method": {"name": "r²SCAN+rVV10", "program": "dft", "known_error": "In our tests its exfoliation energies lay within the wide scatter of measurements for three crystals and 35% under the one measurement for a fourth, the gaps of 11 monolayers were on average a fifth narrower than tunnelling spectra give on a substrate (which itself narrows them), and the ionisation energies of three dichalcogenides were within 0.15 eV of the usual values on a substrate, so that with the narrow gaps their affinities came out 0.4 to 0.6 eV too large, while wide-gap BN's ionisation energy was 1.5 eV too small."}, "notes": ["A layer's two faces differ, and the crystal's layers all point one way, so the free layer's energy includes that of the field across it, which the crystal lacks.", "The layer is polar, so its ionisation energies and affinities are for its lower face and then its upper one, by the heights in its structure.", "The layer's values leave out spin–orbit coupling, which can narrow a gap by several tenths of an eV, and move its edges, where they have Ta or I states.", "The shortest contact between the crystal's layers is Se–Br.", "The layer was relaxed with about 14 Å of vacuum between its images, keeping its symmetry, and wasn't tested for distortions or unstable vibrations. Its cell is converged to about 0.3% by its stress, with any steps made between relaxations in fixed cells.", "The space group and the ground state are the bulk crystal's, as are the sizes of the errors in the later notes, though their warnings about the method hold for the layer too."], "caution": "Some of these results are doubtful; see the notes after them.", "values": {"exfoliation_energy_meV_per_Å2": 17.2, "exfoliation_energy_meV_per_atom": 75, "layer_band_gap_eV": 1.05, "layer_gap_is_direct": null, "layer_least_direct_gap_eV": 1.06, "layer_least_direct_gap_at": "M", "layer_ionisation_energy_eV": [4.91, 5.54], "layer_electron_affinity_eV": [3.86, 4.49], "layer_step_in_vacuum_level_eV": 0.62, "layer_magnetic_order": "none", "layer_thickness_between_outermost_nuclei_Å": 3.59, "layer_strain_when_freed_percent": 0.0, "layer_spacing_in_the_crystal_Å": 6.63, "shortest_contact_between_layers_Å": 3.72}, "structure": {"free_layer": {"layer_group_in_its_standard_setting": "p3m1", "cell": {"a": 7.434, "b": 7.434, "gamma": 120.0}, "columns": ["element", "x", "y", "height_Å"], "atoms": [["Ta", 0.2587, 0.1294, -0.106], ["Ta", 0.8706, 0.1294, -0.106], ["Ta", 0.8706, 0.7413, -0.106], ["Se", 0.0, 0.0, 1.796], ["I", 0.6667, 0.3333, -1.629], ["I", 0.0048, 0.5024, 1.438], ["I", 0.4976, 0.5024, 1.438], ["I", 0.4976, 0.9952, 1.438], ["Br", 0.1643, 0.3286, -1.796], ["Br", 0.1643, 0.8357, -1.796], ["Br", 0.6714, 0.8357, -1.796]], "relaxed_in": "r²SCAN+rVV10"}, "bulk_crystal": {"cell": {"a": 7.434, "c": 6.634}, "sites": [["Ta", "3d", 0.1293, 0.8707, 0], ["Se", "1a", 0, 0, 0.2865], ["I", "1b", "1/3", "2/3", 0.7729], ["I", "3d", 0.5026, 0.4974, 0.2337], ["Br", "3d", 0.8353, 0.1647, 0.7469]], "relaxed_in": "r²SCAN+rVV10", "starting_structure": "a calculated one, made by putting other elements into a structure from the Materials Project or the Crystallography Open Database and relaxing it with the learned potential PET-OMat"}}, "ground_state": {"method": "r²SCAN+rVV10", "program": "dft", "energy_above_hull_meV_per_atom": 0, "magnetic_order": "none"}, "notes_on_the_results": {"notes": ["The layer's gap comes out indirect, with its valence top at a point 0.5 of the way from Γ to K and its conduction bottom at M, but by under 0.1 eV, too little for the method to settle.", "The layer's gap in HSE06 isn't given, since that is set up only for a layer with a gap of its own whose two faces' vacuum levels differ by under 0.5 eV.", "In the DFT code's r²SCAN+rVV10, with no dipole correction, the layer's gap is 1.03 eV with spin–orbit coupling and 1.05 eV without. Without the dipole correction, the field of the layer's images can move both these results, so neither can be set against the 1.05 eV that it has with that correction.", "The gap with spin–orbit coupling isn't given as a value, since its run lacks a dipole correction.", "The remaining notes are on the crystal's structure and ground state.", "At its size, the gap in r²SCAN+rVV10 is typically 20 to 40% too narrow, by our tests, and can be under half the real one."]}, "run_times": {"this_property": ["r²SCAN+rVV10 single point, 7 runs (11 atoms): from 18 s (25 k-points, cell with vacuum) to 59 s (150 k-points) on 4 vCPUs (Intel Xeon), summing to 3.7 min.", "r²SCAN+rVV10 single point, 3 runs (11 atoms, 150 k-points): 15 to 26 s each on 16 vCPUs (Intel Xeon), summing to 64 s.", "r²SCAN+rVV10 relaxation in a fixed cell, 2 runs (11 atoms, 25 k-points, cell with vacuum): 12 s (4 steps) and 13 s (5 steps) on 16 vCPUs (Intel Xeon).", "r²SCAN+rVV10 single point with band energies, 2 runs (11 atoms, 9 k-points, bands at 15 k-points, cell with vacuum): 46 to 48 s each on 4 vCPUs (Intel Xeon).", "r²SCAN+rVV10 single point with band energies, 2 runs (11 atoms, 9 k-points, bands at 21 k-points, cell with vacuum): 18 to 42 s each on 16 vCPUs (Intel Xeon).", "r²SCAN+rVV10+SOC single point with band energies (11 atoms, 9 k-points, bands at 9 k-points, cell with vacuum): 38 s on 16 vCPUs (Intel Xeon).", "Together these used 71 vCPU-minutes."]}}